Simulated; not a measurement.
{"formula": "Ba2HI2Cl", "space_group": "P-4m2", "property": "electric field gradients and quadrupole couplings", "method": {"name": "r²SCAN+rVV10", "program": "dft", "known_error": "In our tests on 74 crystals, 83 quadrupole couplings of various elements lay typically 10% from the measured ones, and within 25% four times in five, though small ones can be far off."}, "notes": ["The gradients are for atoms at rest. Vzz is the tensor's principal value of largest size. A coupling is the size of eQVzz/h, for the isotope's tabulated quadrupole moment Q (Stone, IAEA, INDC(NDS)-0833, 2021).", "Spin–orbit coupling is left out, which can move the gradients at and beside I. In our tests it moved some heavy elements' by next to nothing, and Bi's in Bi₂Se₃ by over half.", "Our tests had no ²H.", "The remaining notes are on the crystal's structure and ground state.", "The gap of a halide in r²SCAN+rVV10 is typically 25 to 35% too narrow, by our tests."], "caution": "Some of these results are doubtful; see the notes after them.", "structure": {"cell": {"a": 4.833, "c": 8.392}, "sites": [["Ba", "2g", 0, 0.5, 0.2082], ["H", "1a", 0, 0, 0], ["I", "2g", 0, 0.5, 0.643], ["Cl", "1b", 0.5, 0.5, 0]], "relaxed_in": "r²SCAN+rVV10", "starting_structure": "a calculated one from the Open Quantum Materials Database"}, "values": {"sites": {"Ba": {"Vzz_1e21_V_per_m2": 3.14, "asymmetry": 1.0, "isotope": "137Ba", "quadrupole_coupling_size_MHz": 17.9, "highest_NQR_line_MHz": 10.3}, "H": {"Vzz_1e21_V_per_m2": 0.0}, "I": {"Vzz_1e21_V_per_m2": -4.95, "asymmetry": 0.25, "isotope": "127I", "quadrupole_coupling_size_MHz": 82.3, "highest_NQR_line_MHz": 24.4}, "Cl": {"Vzz_1e21_V_per_m2": 0.74, "asymmetry": 0.0, "Vzz_axis": "along c", "isotope": "35Cl", "quadrupole_coupling_size_MHz": 1.47, "highest_NQR_line_MHz": 0.733}}}, "ground_state": {"method": "r²SCAN+rVV10", "program": "dft", "energy_above_hull_meV_per_atom": 59, "magnetic_order": "none"}, "notes_on_the_results": {"notes": ["By Löwdin's projections, Cl's p orbital along the axis of Vzz holds 1.80 electrons, and the two across it 1.81 each on average. These counts move charge from anions to cations, so they compare only between sites with like neighbours, and to about 0.03 electron. In our tests an imbalance of under 0.2 electron followed the gradient poorly.", "At H, Vzz is under 0.005 in size, and is counted as zero.", "Where the asymmetry is near 1, Vzz's sign and axis say little."]}, "run_times": {"this_property": ["r²SCAN+rVV10 single point with electric field gradients (6 atoms, 192 k-points): 23 s on 4 vCPUs (Intel Xeon).", "r²SCAN+rVV10 single point (6 atoms, 192 k-points): 26 s on 4 vCPUs (Intel Xeon).", "Together these used 3.3 vCPU-minutes."]}}